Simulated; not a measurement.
{"formula": "Cs2RbNp3O12", "space_group": "R-3m", "property": "effective masses", "method": {"name": "r²SCAN without spin–orbit coupling or phonons, as the bare bands' conductivity masses, averaged over each edge's carriers at 300 K", "program": "The DFT code and BoltzTraP2 26.3.1"}, "notes": ["A carrier's mass is the harmonic mean over directions.", "The distance to the next band is the least at one k-point, among the states within 0.1 eV of the edge.", "A density-of-states mass gives the effective density of states at 300 K, and can lie under the conductivity mass where a band isn't parabolic.", "Values are capped at 50 mₑ. A heavier mass is only rough, and the interpolation's noise can make it far too light.", "In reality an actinide's 5f bands are much changed by spin–orbit coupling and by correlation, which are left out, so the figures for any edge that is made of them are only a rough guide.", "Coordinates of k are in the reciprocal axes of the conventional cell.", "The remaining notes are on the crystal's structure and ground state.", "Where empty 5f levels set the gap, that in r²SCAN can be far narrower than a hybrid functional's, and we haven't tested it against measurement.", "With spin–orbit coupling a gap in r²SCAN is usually too narrow, so it needn't be nearer the real one than the gap without."], "caution": "Some of these results are doubtful; see the notes after them.", "values": {"electron_mass_mₑ": "over 50", "electron_masses_by_direction_mₑ": {"in the ab plane": 37, "along c": "over 50"}, "electron_density_of_states_mass_mₑ": 19, "effective_density_of_conduction_states_at_300_K_per_cm3": 2.1e+21, "conduction_bottom_at": "zone-boundary point k = (0, 0, 1.5)", "distance_to_the_next_conduction_band_eV": 0.01, "hole_mass_mₑ": 5.3, "hole_masses_by_direction_mₑ": {"in the ab plane": 4.2, "along c": 11}, "hole_density_of_states_mass_mₑ": 4.8, "effective_density_of_valence_states_at_300_K_per_cm3": 2.7e+20, "valence_top_at": "zone-boundary point k = (0, 0, 1.5)", "distance_to_the_next_valence_band_eV": 0.24}, "structure": {"cell": {"a": 8.02, "c": 18.553}, "sites": [["Cs", "6c", 0, 0, 0.3933], ["Rb", "3a", 0, 0, 0], ["Np", "9d", 0.5, 0, 0.5], ["O", "18h", 0.1271, 0.8729, 0.1485], ["O", "18h", 0.1402, 0.8598, 0.7377]], "relaxed_in": "r²SCAN", "starting_structure": "a calculated one from the Alexandria database"}, "ground_state": {"method": "r²SCAN", "program": "dft", "energy_above_hull_meV_per_atom": 22, "magnetic_order": "none"}, "notes_on_the_results": {"notes": ["Electrons, whose edge lies at the zone-boundary point k = (0, 0, 1.5): 37.4 mₑ in the ab plane and 270 along c, with a harmonic mean of 52. Their density-of-states mass, with all bands and valleys, is 19.3 mₑ. At the edge's own wavevector, the next band lies 0.09 eV higher. Among the states within 0.1 eV of the edge, that vertical distance falls to about 0.01 eV.", "The gap of these bands, 1.20 eV, is well under HSE06's with spin–orbit coupling, 2.32, so their edges may be other states than the real ones, or have other shapes."], "on_the_method": {"known_error": "We have no test on bands as narrow as its electrons' and holes', whose masses depend strongly on the functional, and whose real carriers often hop as small polarons."}}, "run_times": {"this_property": ["r²SCAN single point with band energies (18 atoms, 3×3×3 k-mesh, bands at 26 k-points): 16 s on 4 vCPUs (Intel Xeon).", "r²SCAN single point with band energies, 3 runs (18 atoms, 3×3×3 k-mesh): from 18 s (bands at 121 k-points) to 34 s (bands at 320 k-points) on 16 vCPUs (AMD EPYC), summing to 80 s.", "BoltzTraP2, band interpolation and Boltzmann transport (18 atoms, 8 bands, 127 irreducible k-points): 4 s on 4 vCPUs (Intel Xeon).", "Together these used 23 vCPU-minutes."]}}